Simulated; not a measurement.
{"formula": "Sc9Te2", "space_group": "Cmc2_1", "property": "surface energy and work function", "of": {"face": "(0 1 0)", "terminations": ["2 Te, with Sc (out of 3 Sc) at 0.67 Å and Sc at 0.81 Å beneath it as cut", "2 Sc (out of 3 Sc), with Sc at 0.60 Å, 2 Te at 0.88 Å, Sc at 0.98 Å, 3 Sc at 1.57 Å, Sc at 1.69 Å, Sc at 2.36 Å, 3 Sc at 2.55 Å, 3 Sc at 2.94 Å, Sc at 3.13 Å, Sc at 3.80 Å and 3 Sc at 3.92 Å beneath it as cut"]}, "method": {"name": "r²SCAN on a slab", "program": "dft", "known_error": "In our r²SCAN tests on four faces of Fe and Ni, work functions were 0.25 to 1.0 eV too low, and Fe's mean surface energy matched measurement; other magnets' are untested."}, "notes": ["The slab was started in the crystal's magnetic order, and no other was tried at the face.", "The surface stress is rough: in our test on one face of a metal, it went from 0.8 to 1.9 N/m with the mesh and the thickness.", "The cut isn't flat, but goes round some atoms.", "The cut breaks 24.4 Sc–Sc (2.99 to 3.69 Å) and 11.8 Sc–Te (3.00 to 3.22 Å) bonds per nm², for the two new faces together.", "The slab's two sides differ, so its energy and stress are their means, and any pair of numbers is in the order of the terminations.", "The slab is bare and stoichiometric. A learned potential (PET-OMat) chose its cut and starting positions, from which r²SCAN relaxed it, with its middle held. A reconstruction may have been missed, and no other thickness was tried.", "The values leave out spin–orbit coupling."], "caution": "The crystal's structure or ground state is in some doubt; see the notes after the results.", "structure": {"cell": {"a": 7.769, "b": 15.61, "c": 17.397}, "sites": [["Sc", "4a", 0, 0.0144, 0], ["Sc", "4a", 0, 0.068, 0.2078], ["Sc", "4a", 0, 0.1368, 0.768], ["Sc", "4a", 0, 0.1825, 0.3692], ["Sc", "4a", 0, 0.2251, 0.5907], ["Sc", "4a", 0, 0.2647, 0.0777], ["Sc", "4a", 0, 0.3254, 0.8626], ["Sc", "4a", 0, 0.3872, 0.3067], ["Sc", "4a", 0, 0.4234, 0.715], ["Sc", "4a", 0, 0.4755, 0.4862], ["Sc", "8b", 0.2176, 0.0117, 0.3446], ["Sc", "8b", 0.2179, 0.2384, 0.2321], ["Sc", "8b", 0.2191, 0.1744, 0.9248], ["Sc", "8b", 0.2189, 0.4259, 0.1514], ["Te", "8b", 0.2469, 0.3802, 0.59], ["Te", "8b", 0.2485, 0.3694, 0.9868]], "relaxed_in": "r²SCAN", "starting_structure": "a calculated one from the Materials Project", "slab": {"atoms": 88, "thickness_A": 15.6, "surface_cell": {"a": 7.77, "b": 17.4, "gamma": 90.0}}}, "values": {"mean_surface_energy_J_per_m2": 1.14, "work_function_eV": [3.51, 3.25], "mean_tensile_surface_stress_averaged_over_directions_N_per_m": 0.7, "outer_atoms_move_out_from_slab_middle_A": [{"Te": -0.12}, {"Sc": -0.17}]}, "ground_state": {"method": "r²SCAN", "program": "dft", "energy_above_hull_meV_per_atom": 1, "magnetic_order": "ferrimagnetic", "kind_of_order_is_decided_in_this_method": false}, "notes_on_the_results": {"notes": ["Another cut of this face gives 1.18 J/m², as the mean of its two sides.", "Another cut of this face gives 1.18 J/m².", "The remaining notes are on the crystal's structure and ground state.", "DFT often gives a metal weak moments that the real one lacks, so this one's may not be real."]}, "run_times": {"this_property": ["The learned potential PET-OMat, first guess at the structure, which DFT may not use (44 atoms): 12 s on 4 vCPUs (Intel Xeon).", "The learned potential PET-OMat, screening and relaxations of candidate slabs, 3 runs (at most 96 atoms): from 1.7 min (1 face) to 3.5 min (7 faces) on 16 vCPUs (AMD EPYC), summing to 7.0 min.", "r²SCAN relaxation in a fixed cell (44 atoms, 25 k-points, spin-polarised, cell with vacuum, 5 steps): 6.8 min on 16 vCPUs (AMD EPYC).", "r²SCAN relaxation in a fixed cell, 5 runs (88 atoms, spin-polarised, cell with vacuum): from 14 min (10 k-points, 5 steps) to 28 min (15 k-points, 10 steps) on 32 vCPUs (AMD EPYC), summing to 1.7 h.", "r²SCAN single point, 2 runs (44 atoms, spin-polarised): 9.0 min (49 k-points, cell with vacuum) and 12 min (196 k-points) on 16 vCPUs (AMD EPYC).", "r²SCAN single point, 7 runs (spin-polarised): from 9.7 min (44 atoms, 210 k-points) to 18 min (88 atoms, 28 k-points, cell with vacuum) on 32 vCPUs (AMD EPYC), summing to 92 min.", "Together these used 112 vCPU-hours.", "These runs were for 6 cuts of its faces together."]}}